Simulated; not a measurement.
{"formula": "K3GaS3", "space_group": "P2_1/c", "property": "phonon spectrum", "method": {"name": "harmonic phonons by finite displacements in r²SCAN+rVV10", "program": "The DFT code for the forces and phonopy 4.13 for the interpolation, with our own scripts for the force constants and sums", "known_error": "In our tests of r²SCAN on insulators without moments, the highest optical frequency at Γ, without any longitudinal shift, was typically 1.3% from the measured one (91 crystals) and the entropy at 298 K 1.2% (62), with nine in ten within about 6 and 4%, but one soft polar mode was 30% too low."}, "notes": ["The force constants are from frozen waves at 8 distinct wavevectors, on a superlattice that is at least 15 Å across.", "The LO–TO splitting is from Born charges and ε∞ found by perturbation theory with r²SCAN.", "The optical frequencies at Γ are without the shift of the longitudinal modes.", "The sums over the modes are given whether or not the crystal survives to each temperature, and leave out anharmonicity and thermal expansion.", "An instability between the calculated wavevectors could be missed, as could a weak one to a uniform strain.", "The Debye temperature is that of a Debye spectrum with the same mean frequency, and can lie far from the usual one, which rests on the sound waves.", "The dispersion's lines are in the reciprocal axes of the conventional cell, and run from Γ up to the wave that doubles the primitive cell. A point with * is interpolated, which is least sure for the lowest branches, and can make a real mode imaginary. At ζ = 0 the longitudinal modes have their shift for that direction.", "Wavevectors q are in the reciprocal axes of the conventional cell.", "The remaining notes are on the crystal's structure and ground state.", "The gap in r²SCAN+rVV10 is typically 20 to 30% too narrow, by our tests."], "structure": {"cell": {"a": 7.695, "b": 12.374, "c": 10.015, "beta": 127.35}, "sites": [["K", "4e", 0.1224, 0.1234, 0.4752], ["K", "4e", 0.1586, 0.093, 0.8909], ["K", "4e", 0.3625, 0.6864, 0.5746], ["Ga", "4e", 0.4359, 0.0618, 0.3357], ["S", "4e", 0.1535, 0.1786, 0.1894], ["S", "4e", 0.3448, 0.6075, 0.8767], ["S", "4e", 0.3725, 0.5504, 0.2652]], "relaxed_in": "r²SCAN+rVV10", "starting_structure": "a calculated one from the Materials Project"}, "values": {"has_imaginary_modes": false, "highest_frequency_cm-1": 391, "optical_frequencies_at_gamma_cm-1": [28, 28, 32, 40, 44, 56, 62, 66, 74, 75, 77, 84, 84, 85, 86, 89, 92, 94, 96, 96, 97, 106, 107, 108, 110, 110, 113, 115, 116, 117, 123, 124, 125, 125, 128, 128, 129, 134, 135, 138, 139, 139, 145, 148, 149, 159, 160, 161, 162, 164, 164, 164, 169, 171, 171, 180, 182, 192, 193, 203, 208, 211, 214, 215, 216, 269, 271, 289, 295, 315, 325, 334, 335, 343, 347, 349, 354, 359, 360, 364, 370], "highest_longitudinal_frequency_at_gamma_cm-1": 391, "frequencies_at_zone_boundary_cm-1": {"q = (0, 1/2, 0)": [14, 14, 28, 28, 33, 33, 51, 51, 56, 56, 62, 62, 79, 79, 82, 82, 88, 88, 90, 90, 93, 93, 102, 102, 104, 104, 111, 111, 112, 112, 117, 117, 119, 119, 123, 123, 126, 126, 128, 128, 134, 134, 143, 143, 144, 144, 153, 153, 159, 159, 161, 161, 167, 167, 168, 168, 173, 173, 182, 182, 192, 192, 208, 208, 212, 212, 217, 217, 270, 270, 293, 293, 326, 326, 335, 335, 347, 347, 354, 354, 363, 363, 368, 368], "q = (1/2, 0, 0)": [23, 38, 40, 42, 47, 48, 49, 53, 60, 66, 66, 67, 76, 77, 78, 78, 80, 86, 89, 91, 93, 93, 96, 98, 101, 109, 109, 110, 113, 113, 118, 119, 121, 122, 126, 127, 129, 129, 132, 132, 135, 136, 138, 140, 141, 142, 148, 150, 152, 155, 156, 157, 161, 164, 165, 170, 173, 175, 177, 182, 189, 195, 202, 210, 214, 214, 218, 219, 270, 270, 296, 302, 317, 320, 335, 336, 340, 342, 355, 359, 367, 368, 373, 376], "q = (0, 0, 1/2)": [28, 28, 36, 36, 40, 40, 55, 55, 61, 61, 69, 69, 72, 72, 78, 78, 84, 84, 88, 88, 92, 92, 97, 97, 103, 103, 110, 110, 116, 116, 119, 119, 121, 121, 124, 124, 129, 129, 133, 133, 133, 133, 142, 142, 145, 145, 149, 149, 149, 149, 157, 157, 160, 160, 165, 165, 174, 174, 182, 182, 194, 194, 201, 201, 218, 218, 223, 223, 270, 270, 313, 313, 319, 319, 336, 336, 346, 346, 356, 356, 362, 362, 366, 366], "q = (1/2, 0, 1/2)": [30, 30, 41, 41, 51, 51, 55, 55, 62, 62, 67, 67, 74, 74, 75, 75, 81, 81, 85, 85, 93, 93, 101, 101, 107, 107, 109, 109, 114, 114, 118, 118, 121, 121, 124, 124, 130, 130, 133, 133, 135, 135, 137, 137, 147, 147, 149, 149, 151, 151, 154, 154, 162, 162, 165, 165, 170, 170, 179, 179, 193, 193, 207, 207, 214, 214, 225, 225, 269, 269, 292, 292, 321, 321, 334, 334, 343, 343, 356, 356, 366, 366, 382, 382], "q = (1/2, 1/2, 1/2)": [30, 30, 39, 39, 49, 49, 60, 60, 64, 64, 66, 66, 71, 71, 78, 78, 80, 80, 87, 87, 91, 91, 102, 102, 108, 108, 110, 110, 116, 116, 116, 116, 120, 120, 122, 122, 131, 131, 135, 135, 135, 135, 139, 139, 142, 142, 149, 149, 151, 151, 157, 157, 161, 161, 166, 166, 170, 170, 179, 179, 193, 193, 209, 209, 213, 213, 225, 225, 269, 269, 291, 291, 321, 321, 334, 334, 344, 344, 353, 353, 373, 373, 376, 376], "q = (0, 1/2, 1/2)": [33, 33, 37, 37, 44, 44, 58, 58, 59, 59, 68, 68, 71, 71, 76, 76, 82, 82, 88, 88, 93, 93, 103, 103, 105, 105, 108, 108, 110, 110, 121, 121, 121, 121, 124, 124, 126, 126, 133, 133, 136, 136, 141, 141, 143, 143, 151, 151, 151, 151, 157, 157, 159, 159, 165, 165, 175, 175, 182, 182, 194, 194, 201, 201, 220, 220, 221, 221, 270, 270, 305, 305, 324, 324, 335, 335, 347, 347, 357, 357, 362, 362, 365, 365], "q = (1/2, 1/2, 0)": [33, 33, 41, 41, 49, 49, 54, 54, 62, 62, 69, 69, 73, 73, 79, 79, 83, 83, 87, 87, 94, 94, 99, 99, 104, 104, 106, 106, 114, 114, 121, 121, 122, 122, 125, 125, 127, 127, 134, 134, 136, 136, 139, 139, 143, 143, 150, 150, 152, 152, 155, 155, 164, 164, 170, 170, 171, 171, 180, 180, 192, 192, 207, 207, 214, 214, 218, 218, 270, 270, 299, 299, 318, 318, 335, 335, 341, 341, 357, 357, 370, 370, 373, 373]}, "dispersion_cm-1": {"(ζ, 0, 0)": {"ζ = 0": [0, 0, 0, 28, 28, 32, 40, 46, 56, 62, 66, 74, 75, 77, 84, 84, 86, 86, 89, 92, 96, 96, 96, 97, 106, 107, 108, 110, 110, 113, 115, 117, 117, 123, 124, 125, 125, 128, 129, 131, 134, 135, 139, 139, 139, 146, 149, 151, 159, 161, 161, 162, 164, 164, 165, 169, 171, 180, 182, 182, 192, 193, 203, 211, 212, 215, 216, 219, 269, 271, 295, 297, 315, 331, 334, 335, 343, 347, 349, 354, 359, 364, 370, 383], "ζ = 1/4*": [16, 28, 38, 39, 40, 41, 56, 58, 62, 62, 67, 68, 72, 72, 75, 79, 80, 84, 89, 89, 92, 94, 95, 98, 104, 105, 107, 108, 111, 113, 114, 118, 120, 122, 124, 129, 131, 131, 132, 132, 136, 137, 138, 139, 140, 145, 148, 153, 156, 158, 159, 160, 161, 166, 166, 167, 169, 172, 180, 184, 191, 194, 203, 211, 213, 216, 216, 217, 269, 270, 297, 299, 316, 324, 335, 336, 341, 342, 357, 358, 361, 366, 373, 379], "ζ = 1/2": [23, 38, 40, 42, 47, 48, 49, 53, 60, 66, 66, 67, 76, 77, 78, 78, 80, 86, 89, 91, 93, 93, 96, 98, 101, 109, 109, 110, 113, 113, 118, 119, 121, 122, 126, 127, 129, 129, 132, 132, 135, 136, 138, 140, 141, 142, 148, 150, 152, 155, 156, 157, 161, 164, 165, 170, 173, 175, 177, 182, 189, 195, 202, 210, 214, 214, 218, 219, 270, 270, 296, 302, 317, 320, 335, 336, 340, 342, 355, 359, 367, 368, 373, 376]}, "(0, ζ, 0)": {"ζ = 0": [0, 0, 0, 28, 28, 38, 44, 45, 56, 62, 71, 74, 75, 79, 84, 84, 85, 86, 89, 92, 94, 96, 96, 97, 106, 107, 108, 110, 110, 113, 115, 116, 117, 123, 125, 125, 125, 127, 128, 129, 135, 136, 139, 139, 145, 148, 149, 159, 159, 161, 162, 164, 164, 164, 165, 171, 171, 174, 180, 182, 192, 193, 208, 208, 211, 213, 216, 217, 269, 271, 289, 297, 325, 327, 334, 335, 347, 348, 349, 359, 360, 364, 366, 370], "ζ = 1/4*": [7, 14, 20, 29, 29, 37, 40, 48, 57, 60, 68, 70, 75, 80, 82, 84, 86, 88, 89, 91, 92, 95, 98, 99, 106, 107, 108, 109, 111, 113, 116, 117, 118, 122, 125, 125, 125, 127, 128, 128, 134, 135, 141, 141, 144, 148, 150, 157, 159, 160, 162, 162, 165, 166, 167, 170, 172, 174, 181, 182, 192, 193, 208, 208, 211, 213, 216, 217, 269, 271, 290, 296, 325, 327, 334, 335, 347, 347, 351, 357, 362, 364, 367, 369], "ζ = 1/2": [14, 14, 28, 28, 33, 33, 51, 51, 56, 56, 62, 62, 79, 79, 82, 82, 88, 88, 90, 90, 93, 93, 102, 102, 104, 104, 111, 111, 112, 112, 117, 117, 119, 119, 123, 123, 126, 126, 128, 128, 134, 134, 143, 143, 144, 144, 153, 153, 159, 159, 161, 161, 167, 167, 168, 168, 173, 173, 182, 182, 192, 192, 208, 208, 212, 212, 217, 217, 270, 270, 293, 293, 326, 326, 335, 335, 347, 347, 354, 354, 363, 363, 368, 368]}, "(0, 0, ζ)": {"ζ = 0": [0, 0, 0, 28, 28, 32, 40, 45, 56, 62, 66, 74, 76, 77, 84, 84, 85, 89, 90, 92, 95, 96, 96, 97, 106, 107, 108, 110, 110, 113, 115, 117, 118, 123, 124, 125, 125, 128, 128, 129, 134, 135, 139, 139, 139, 146, 149, 151, 159, 161, 161, 162, 164, 164, 167, 169, 171, 177, 180, 182, 192, 193, 203, 208, 211, 215, 216, 227, 269, 271, 295, 315, 318, 327, 334, 335, 343, 349, 354, 358, 359, 364, 365, 370], "ζ = 1/4*": [18, 23, 31, 34, 36, 37, 44, 46, 58, 61, 69, 71, 74, 76, 77, 80, 81, 86, 88, 91, 93, 95, 98, 102, 102, 103, 109, 110, 113, 114, 115, 120, 120, 123, 125, 126, 126, 128, 130, 133, 136, 137, 138, 140, 141, 142, 145, 150, 156, 157, 159, 159, 161, 163, 165, 167, 171, 176, 180, 185, 192, 193, 203, 203, 215, 216, 218, 226, 270, 270, 303, 316, 317, 324, 335, 336, 343, 348, 355, 358, 361, 362, 367, 368], "ζ = 1/2": [28, 28, 36, 36, 40, 40, 55, 55, 61, 61, 69, 69, 72, 72, 78, 78, 84, 84, 88, 88, 92, 92, 97, 97, 103, 103, 110, 110, 116, 116, 119, 119, 121, 121, 124, 124, 129, 129, 133, 133, 133, 133, 142, 142, 145, 145, 149, 149, 149, 149, 157, 157, 160, 160, 165, 165, 174, 174, 182, 182, 194, 194, 201, 201, 218, 218, 223, 223, 270, 270, 313, 313, 319, 319, 336, 336, 346, 346, 356, 356, 362, 362, 366, 366]}}, "density_of_states": {"bin_width_cm-1": 20, "percent_of_modes": [0, 5, 5, 8, 9, 11, 13, 10, 8, 4, 6, 1, 0, 2, 1, 2, 4, 5, 5, 0]}, "mean_frequency_cm-1": 162, "mean_frequency_by_element_cm-1": {"K": 111, "Ga": 184, "S": 206}, "debye_temperature_of_the_mean_frequency_K": 311, "widest_gap_cm-1": 40, "branch_groups": [{"branches": 68, "range_cm-1": [0, 229], "kinetic_energy_percent": {"K": 53, "S": 35, "Ga": 12}}, {"branches": 2, "range_cm-1": [269, 271], "kinetic_energy_percent": {"S": 88}}, {"branches": 14, "range_cm-1": [289, 391], "kinetic_energy_percent": {"S": 76, "Ga": 24}}], "zero_point_energy_meV_per_atom": 30.2, "vibrational_free_energy_meV_per_atom": {"50 K": 29, "100 K": 24, "200 K": 2, "298 K": -30, "600 K": -174, "1000 K": -423}, "vibrational_entropy_J_per_K_mol_atoms": {"50 K": 5.2, "100 K": 14.0, "200 K": 27.4, "298 K": 36.5, "600 K": 53.3, "1000 K": 65.9}, "isochoric_heat_capacity_J_per_K_mol_atoms": {"50 K": 8.8, "100 K": 16.4, "200 K": 21.8, "298 K": 23.4, "600 K": 24.5, "1000 K": 24.8}, "isochoric_specific_heat_at_298_K_J_per_g_K": 0.578, "mean_on_site_force_constant_N_per_m": {"K": 33, "Ga": 188, "S": 100}, "rms_displacement_along_one_axis_at_298_K_Å": {"K": 0.186, "Ga": 0.124, "S": 0.152}, "rms_displacement_along_one_axis_at_0_K_Å": {"K": 0.07, "Ga": 0.046, "S": 0.062}, "rms_displacement_by_axis_at_298_K_Å": {"K": {"a": 0.181, "b": 0.213, "c": 0.179}, "Ga": {"a": 0.121, "b": 0.132, "c": 0.119}, "S": {"a": 0.149, "b": 0.172, "c": 0.135}}}, "ground_state": {"method": "r²SCAN+rVV10", "program": "dft", "energy_above_hull_meV_per_atom": 0, "magnetic_order": "none"}, "notes_on_the_results": {"notes": ["The zone's boundary is listed only where a wave doubles the cell. The softest mode there has 50% of its kinetic energy on K, 34% on S and 15% on Ga."]}, "run_times": {"this_property": ["r²SCAN+rVV10 single point, 191 runs: from 12 s (28 atoms, 32 k-points) to 58 s (56 atoms, 16 k-points) on 16 vCPUs, summing to 1.7 h.", "r²SCAN DFPT permittivity and Born charges with their ground state (28 atoms, 12 k-points, further k-points of its own for the field's response): 42 s on 16 vCPUs (AMD EPYC).", "phonopy, phonon spectrum and thermal properties from given force constants (28 atoms): 7 s on 4 vCPUs (AMD EPYC).", "phonopy, phonon density of states from given force constants (28 atoms): 4 s on 4 vCPUs (AMD EPYC).", "phonopy, phonon dispersion from given force constants (28 atoms): 2 s on 4 vCPUs (AMD EPYC).", "Together these used 27 vCPU-hours."]}}